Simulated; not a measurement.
{"formula": "Cd2Ge2AsP3", "space_group": "C2", "property": "band gap", "method": {"name": "HSE06, without phonons or spin–orbit coupling, but for the values that name the coupling", "program": "dft", "known_error": "In our tests on 150 semiconductors to which it gave 1 to 4 eV, HSE06 missed the measured gap by 0.3 eV on average, and was up to about 1 eV too narrow in ionic ones."}, "structure": {"cell": {"a": 12.36, "b": 5.795, "c": 5.834, "beta": 117.7}, "sites": [["Cd", "4c", 0.1293, 0, 0.871], ["Ge", "4c", 0.1265, 0.4873, 0.3812], ["As", "2a", 0, 0.7148, 0], ["P", "2b", 0, 0.2734, 0.5], ["P", "4c", 0.2496, 0.2396, 0.2847]], "relaxed_in": "r²SCAN", "starting_structure": "a calculated one from the Open Quantum Materials Database"}, "values": {"band_gap_eV": 1.35, "gap_type": "direct", "valence_top_at": "Γ", "conduction_bottom_at": "Γ", "least_direct_gap_eV": 1.35, "band_gap_with_spin_orbit_eV": 1.33}, "ground_state": {"method": "r²SCAN", "program": "dft", "energy_above_hull_meV_per_atom": 3, "band_gap_eV": 0.95, "magnetic_order": "none"}, "notes_on_the_results": {"notes": ["The gap with spin–orbit coupling is HSE06's, less the 0.02 eV that the coupling takes from the gap in r²SCAN on this structure."]}, "run_times": {"this_property": ["HSE06 single point with band energies (8 atoms, 75 k-points, bands at 3 k-points): 44 s on 16 vCPUs (AMD EPYC).", "r²SCAN+SOC single point with band energies (8 atoms, 75 k-points, with a search for the band edges): 95 s on 16 vCPUs (AMD EPYC).", "Together these used 37 vCPU-minutes.", "Of these, the runs added for a study of the band edges with spin–orbit coupling used 25 vCPU-minutes."]}}